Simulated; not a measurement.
{"formula": "Ga4AsP3", "space_group": "P-43m", "property": "point defect", "of": {"defect": "As on Ga's site"}, "method": {"name": "r²SCAN supercell at one k-point, searched from several starting structures in PBEsol, corrected for its size, and set against HSE06's band edges", "program": "VASP 6.6.1, with our DFT code for the band edges and the permittivity, and pydefect 0.10.1 for the correction", "known_error": "This sort of defect wasn't checked systematically, but donors' levels deeper than 0.1 eV were 0.4 eV from measured ones on average, and anion vacancies' 0.6 eV; formation energies were 0.5 eV off for Schottky and Frenkel pairs, nearly all in halides, and a like calculation of neutral oxygen vacancies was 0.8 eV off."}, "notes": ["The remaining notes are on the crystal's structure and ground state.", "The gap in r²SCAN is typically 20 to 30% too narrow, by our tests."], "caution": "Some of these results are doubtful; see the notes after them.", "values": {"host_band_gap_eV": 1.94, "stable_charges": [2, 1, 0, -1], "transition_levels": [{"charges": "+2/+1", "above_valence_band_eV": 0.57, "below_conduction_band_eV": 1.37}, {"charges": "+1/0", "above_valence_band_eV": 1.0, "below_conduction_band_eV": 0.94}, {"charges": "0/-1", "above_valence_band_eV": 1.91, "below_conduction_band_eV": 0.03}], "formation_energy_with_fermi_level_at_valence_band_top_eV": {"+2": 0.34, "+1": 0.92, "0": 1.92, "-1": 3.83, "-2": 5.8}, "formation_energy_with_fermi_level_in_mid_gap_eV": 1.89, "growth_for_these_energies": {"favours_the_defect": "most", "chemical_potentials_from_elements_at_0_K_eV": {"As": 0.0, "Ga": -0.91}, "in_equilibrium_with": ["the phases into which the crystal would decompose, in its place", "elemental As", "solid GaP from the Materials Project"]}, "opposite_growth": {"chemical_potentials_from_elements_at_0_K_eV": {"As": -0.91, "Ga": 0.0}, "in_equilibrium_with": ["the phases into which the crystal would decompose, in its place", "elemental Ga", "solid GaP from the Materials Project"], "adds_to_formation_energy_eV": 1.82}, "unpaired_electrons": {"+2": 0, "+1": 1, "0": 0, "-1": 1}, "capture_of_a_carrier": {"charge_before": 0, "captures": "hole", "zero_phonon_line_eV": 1.0, "relaxation_energy_eV": 0.16, "mean_phonon_energy_meV": 32, "huang_rhys_factor": 4.8, "classical_barrier_to_nonradiative_capture_eV": 1.14, "emission_peak_if_radiative_eV": 0.85, "emission_width_at_300_K_eV": 0.22}}, "structure": {"cell": {"a": 5.505}, "sites": [["Ga", "4e", 0.2542, 0.2542, 0.2542], ["As", "1a", 0, 0, 0], ["P", "3c", 0, 0.5, 0.5]], "relaxed_in": "r²SCAN", "starting_structure": "an ordered model of a disordered alloy, made by putting other elements into a structure from the Materials Project or the Crystallography Open Database and relaxing it with the learned potential PET-OMat"}, "ground_state": {"method": "r²SCAN", "program": "our DFT code", "energy_above_hull_meV_per_atom": 6, "magnetic_order": "none"}, "notes_on_the_results": {"notes": ["Charges from +2 to −2 were calculated, in a supercell of 48 atoms whose images lie 9.5 Å apart. There, at one mean-value k-point, away from Γ, VASP relaxed 17 defect structures with PBEsol, and then, with r²SCAN, the best at each charge that the defect held. A relaxation stops, often at its first step in the second functional, once it is predicted to gain under 4 meV more in the first or 8 meV in the second, and that gain is counted. One that runs out of steps may have up to 50 meV left. The size correction (after Kumagai and Oba) uses a static permittivity of 11.8.", "Aligned by the mean electrostatic potential, HSE06's valence-band top lies 0.23 eV below r²SCAN's, and its conduction-band bottom 0.14 eV above r²SCAN's, whose gap is 1.58 eV with the supercell's settings. Unless it is said below, a deep level stays put while those edges move, so its depth changes by that edge's shift.", "At a charge of +2, it has 3 P at 2.36 Å and 1 As at 2.45 Å, where Ga had 3 P at 2.37 Å and 1 As at 2.42 Å. At a charge of +1, with one unpaired electron and 79% of the atoms' spin on three P and two As, it has 3 P at 2.44 Å and 1 As at 2.49 Å, where Ga had 3 P at 2.37 Å and 1 As at 2.42 Å. At a charge of 0, it has 3 P at 2.50 to 2.58 Å and 1 As at 2.53 Å, where Ga had 3 P at 2.37 Å and 1 As at 2.42 Å. At a charge of −1, with one unpaired electron and 43% of the atoms' spin on one As, it has 3 P at 2.43 to 2.51 Å and 1 As at 2.99 Å, where Ga had 3 P at 2.37 Å and 1 As at 2.42 Å, and lies 0.8 Å off the site.", "These energies put the crystal 6 meV per atom above its competing phases of other formulas, which is within the functional's error, so it is taken as level with them, which narrows the chemical potentials' range or fixes them.", "At a charge of 0 the defect can capture a hole from the valence-band top, which frees 1.00 eV. The atoms then move, by 2.0 amu^½ Å in mass-weighted distance, and give 0.16 eV to phonons, so the emission peaks at 0.85 eV. Of that relaxation, 0.03 eV is the correction for the cell's size, mostly for the ions' polarisation beyond it. The motion and its forces are only those within the cell. By the forces that set off that motion, the phonons' mean energy is 32 meV, and so the Huang–Rhys factor is 4.8. That makes the band 0.17 eV wide at half its height in the cold, and 0.22 eV at 300 K. The two states' parabolas cross 1.1 eV up, which is the classical barrier to capture without light. Any error in HSE06's gap passes into these energies. Stiff modes rule the phonons' mean energy, so the Huang–Rhys factor is a lower bound. In our tests in GaN, this method's emission peaks were 0.15 to 0.9 eV too low.", "At a charge of −2, where it isn't stable, the last carriers may be the band's own, which only so small a cell holds near the defect. The level (0/−1) lies inside r²SCAN's own conduction band, and would leave the gap if it moved with that edge to HSE06's. The level (0/−1) lies so near the conduction-band bottom that the charge −1 may not be stable. Only the nearest neighbours are listed, so longer bonds may be left out."]}, "run_times": {"this_property": ["Our DFT code, r²SCAN single point (8 atoms, 54 k-points): 8 s on 4 vCPUs (AMD EPYC).", "Our DFT code, HSE06 single point with band energies (8 atoms, 54 k-points, bands at 1 k-point): 14 s on 16 vCPUs (AMD EPYC).", "Our DFT code, r²SCAN single point with band energies (8 atoms, 108 k-points, bands at 4 k-points): 9 s on 4 vCPUs (AMD EPYC).", "Our DFT code, r²SCAN DFPT Γ-point phonons, permittivity and Born charges with their ground state (8 atoms, 5×5×5 k-mesh, 7×7×7 k-mesh for the density and further k-points of its own for the field's response): 32 s on 16 vCPUs (AMD EPYC).", "pydefect, finite-size charge corrections, 18 runs: 2 to 3 s each on 4 vCPUs, summing to 38 s.", "Its runs, timed or not, include those on the perfect crystal, and any on an element, but not those behind its hull of competing phases."]}}